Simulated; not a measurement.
{"formula": "Hf2ZnGa", "space_group": "P4/mmm", "property": "plasma frequency and Fermi velocity", "method": {"name": "r²SCAN", "program": "The DFT code and BoltzTraP2 26.3.1", "known_error": "In our tests on 28 metals, its plasma frequencies missed the measured ones by 13% in the median and were mostly too high, most of all in the magnets Fe and FeSn, at 1.7 and 2.6 times the measured."}, "notes": ["BoltzTraP2 interpolated the bands from 270 irreducible k-points. The sums over the Fermi surface are at 300 K, without spin–orbit coupling. The plasma frequency is Drude's, unscreened. All electrons are taken to have one mean free path λ, which isn't calculated. Correlations that make electrons heavier are left out."], "structure": {"cell": {"a": 4.287, "c": 3.885}, "sites": [["Hf", "2e", 0, 0.5, 0.5], ["Zn", "1a", 0, 0, 0], ["Ga", "1c", 0.5, 0.5, 0]], "relaxed_in": "r²SCAN", "starting_structure": "a calculated one from the Alexandria database"}, "values": {"plasma_frequency_eV": 3.97, "rms_fermi_velocity_1e5_m_per_s": 4.07, "resistivity_times_mean_free_path_1e-16_ohm_m2": 13.6, "lowest_plasma_frequency_eV": 3.04, "highest_plasma_frequency_eV": 4.36, "resistivity_times_mean_free_path_along_best_axis_1e-16_ohm_m2": 11.5, "resistivity_times_mean_free_path_along_worst_axis_1e-16_ohm_m2": 21.1}, "ground_state": {"method": "r²SCAN", "program": "dft", "energy_above_hull_meV_per_atom": 101, "magnetic_order": "none"}, "notes_on_the_results": {"notes": ["The plasma frequency is 4.36 eV in the ab plane and 3.04 along c, with a root mean square of 3.97. On their own k-mesh, these sums have 0.65 states per eV and atom at the Fermi level.", "The resistivity times λ is 11.5 × 10⁻¹⁶ Ω m² in the ab plane and 21.1 along c, with a harmonic mean of 13.6."]}, "run_times": {"this_property": ["r²SCAN single point with band energies, 3 runs (4 atoms, 600 k-points): from 14 s (bands at 105 k-points) to 23 s (bands at 320 k-points) on 4 vCPUs (Intel Xeon), summing to 54 s.", "BoltzTraP2, band interpolation and Boltzmann transport, 2 runs (4 atoms): 6 s (3 bands, 105 irreducible k-points) and 6 s (4 bands, 270 irreducible k-points) on 4 vCPUs (Intel Xeon).", "Together these used 4.4 vCPU-minutes."]}}